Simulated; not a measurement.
{"material": "amorphous Ga₁O₁.₂₉N₀.₁₄ on Si", "family": "amorphous insulators on silicon, germanium and other cubic channels", "design": {"channel": "Si", "host": "Ga", "guest": null, "share": 0.3, "nitrogen": 0.1}, "what": "one periodic stack of amorphous Ga₁O₁.₂₉N₀.₁₄ and Si(001), with two interfaces", "formula": "Ga58N10O88Si88", "method": "A stack is periodic, with two abrupt interfaces on Si(001), and has no native oxide, interlayer, hydrogen or fixed charge. The insulator has just enough extra anions to take the electrons of the faces' cut bonds. The insulator was melted and quenched between the faces by the learned potential PET-MAD, with every mass set to 25 u, under restraints that keep the channel whole, its back bonds free of anions, the anions apart and the film unpolarised. Then r²SCAN relaxed it for up to about eight steps at one k-point, with the channel's inner planes held, and lined up the two sides by the potentials at their atoms. The insulator's edges are medians over 6 cells of the glass alone, which PET-MAD quenched and r²SCAN relaxed. They are from PBE0 with 1/ε∞ of exact exchange, in one snapshot of PET-MAD's zero-point and 300 K vibrations. The channel's edges are HSE06's at r²SCAN's lattice, with the valence edge raised as spin–orbit coupling raises r²SCAN's. The code is our DFT code, but for the channel's lattice and spin–orbit shift and the glass's ε∞, which are VASP's.", "check_against_measurements": {"summary": "This method failed its check, against internal photoemission from one group on 12 channels and photoemission from seven groups on silicon. Between channels, a change in the insulator's conduction edge over the channel's valence edge was 0.68 eV off (root mean square), where 0.5 was allowed and predicting no change gives 0.70. A change of insulator was 0.69 eV off for electrons, against 0.64, and 0.87 for holes, against 0.92. Without silica, both were about twice as far off as predicting no change. Against internal photoemission, the conduction edges of insulators other than silica lay 0.5 eV too low on silicon, on average, and 0.5 eV too high on germanium. Barriers for holes were 0.7 eV too high on average, and Al₂O₃'s and HfO₂'s on silicon 0.9 to 2.3 eV too high. Nine of the alloy channels weren't compared, SiGe among them. The channel's gap, which the barrier for electrons subtracts, is unchecked, as are the density, the permittivity and the bonds.", "properties": {}}, "caveats": ["The potential feels no long-range field, and it sets where the ions near the interface end up, and so the interface's dipole. Melting eight pairs again in r²SCAN moved their mean barriers by up to 0.7 eV, and the standard errors leave that out.", "A stack has a gap if r²SCAN gives it over 0.3 eV at its one k-point. The others are averaged in, and the mean is unsound if they are the majority.", "By our own rule, a cell is partly crystallised if its cations' strongest Bragg peak is over half a perfect crystal's. Glassy ones have 0.15 to 0.4 of it, and some lie between.", "The hybrid's gaps of these glasses can miss those of real films by about 2 eV either way. Silica's is 9.9 eV against a measured 8.9 (Afanas'ev and Stesmans, 2000)."], "this_stack": {"electron_barrier_ev": null, "hole_barrier_ev": null, "r2scan_gap_at_one_k_point_ev": 0.004}, "mean_of_all_stacks": {"electron_barrier_ev": null, "hole_barrier_ev": null, "percent_with_a_gap": 10.0}, "partly_crystallised": false, "strongest_bragg_peak_of_the_cations": 0.186, "mean_atom_of_the_channel_faces": {"bonds_to_insulator_anions": 2.0, "bonds_to_insulator_cations": 0.125, "bonds_along_the_face": 0.0, "share_with_under_four_bonds": 0.0}, "largest_force_left_ev_angstrom": 0.031, "quench_ps": 14.7, "structure_from_learned_potential": {"lattice_angstrom": [[10.88, 0.0, 0.0], [0.0, 10.88, 0.0], [0.0, 0.0, 33.361]], "sites_fractional": [["Si", 0.9996, 0.0065, 0.4023], ["Si", 0.2152, 0.2072, 0.4137], ["Si", 0.0338, 0.516, 0.4114], ["Si", 0.2241, 0.7355, 0.4017], ["Si", 0.5336, 0.0408, 0.4098], ["Si", 0.7284, 0.2602, 0.4088], ["Si", 0.4816, 0.5075, 0.4111], ["Si", 0.7986, 0.7942, 0.4115], ["Si", 0.1335, 0.3703, 0.3705], ["Si", 0.3737, 0.1257, 0.3703], ["Si", 0.1196, 0.8778, 0.3619], ["Si", 0.3762, 0.6321, 0.3654], ["Si", 0.6118, 0.387, 0.3677], ["Si", 0.8718, 0.1424, 0.3677], ["Si", 0.6385, 0.8867, 0.3708], ["Si", 0.8833, 0.6289, 0.3714], ["Si", 0.0041, 0.2565, 0.3269], ["Si", 0.2549, 0.002, 0.3261], ["Si", 0.9966, 0.7466, 0.3248], ["Si", 0.2537, 0.4977, 0.327], ["Si", 0.4956, 0.252, 0.3273], ["Si", 0.7538, 0.0078, 0.3266], ["Si", 0.5082, 0.7588, 0.3281], ["Si", 0.7511, 0.5058, 0.3289], ["Si", 0.125, 0.125, 0.2854], ["Si", 0.375, 0.375, 0.2854], ["Si", 0.125, 0.625, 0.2854], ["Si", 0.375, 0.875, 0.2854], ["Si", 0.625, 0.125, 0.2854], ["Si", 0.875, 0.375, 0.2854], ["Si", 0.625, 0.625, 0.2854], ["Si", 0.875, 0.875, 0.2854], ["Si", 0.0, 0.0, 0.2446], ["Si", 0.25, 0.25, 0.2446], ["Si", 0.0, 0.5, 0.2446], ["Si", 0.25, 0.75, 0.2446], ["Si", 0.5, 0.0, 0.2446], ["Si", 0.75, 0.25, 0.2446], ["Si", 0.5, 0.5, 0.2446], ["Si", 0.75, 0.75, 0.2446], ["Si", 0.125, 0.375, 0.2038], ["Si", 0.375, 0.125, 0.2038], ["Si", 0.125, 0.875, 0.2038], ["Si", 0.375, 0.625, 0.2038], ["Si", 0.625, 0.375, 0.2038], ["Si", 0.875, 0.125, 0.2038], ["Si", 0.625, 0.875, 0.2038], ["Si", 0.875, 0.625, 0.2038], ["Si", 0.0, 0.25, 0.1631], ["Si", 0.25, 0.0, 0.1631], ["Si", 0.0, 0.75, 0.1631], ["Si", 0.25, 0.5, 0.1631], ["Si", 0.5, 0.25, 0.1631], ["Si", 0.75, 0.0, 0.1631], ["Si", 0.5, 0.75, 0.1631], ["Si", 0.75, 0.5, 0.1631], ["Si", 0.125, 0.125, 0.1223], ["Si", 0.375, 0.375, 0.1223], ["Si", 0.125, 0.625, 0.1223], ["Si", 0.375, 0.875, 0.1223], ["Si", 0.625, 0.125, 0.1223], ["Si", 0.875, 0.375, 0.1223], ["Si", 0.625, 0.625, 0.1223], ["Si", 0.875, 0.875, 0.1223], ["Si", 0.0038, 0.9974, 0.0826], ["Si", 0.2551, 0.2439, 0.0816], ["Si", 0.0018, 0.4954, 0.0792], ["Si", 0.2576, 0.7424, 0.0823], ["Si", 0.5076, 0.9906, 0.0795], ["Si", 0.7541, 0.2453, 0.0791], ["Si", 0.5107, 0.4885, 0.0812], ["Si", 0.7556, 0.7412, 0.0793], ["Si", 0.1282, 0.364, 0.04], ["Si", 0.3807, 0.1167, 0.0405], ["Si", 0.1323, 0.8696, 0.0446], ["Si", 0.3765, 0.6064, 0.043], ["Si", 0.6326, 0.366, 0.0355], ["Si", 0.8801, 0.1143, 0.0392], ["Si", 0.6261, 0.8575, 0.0363], ["Si", 0.8823, 0.6169, 0.0351], ["Si", 0.0274, 0.2193, 0.9983], ["Si", 0.2325, 0.0088, 0.0022], ["Si", 0.0129, 0.7606, 0.999], ["Si", 0.2785, 0.4608, 0.0004], ["Si", 0.484, 0.2505, 0.9957], ["Si", 0.7915, 0.9521, 0.0002], ["Si", 0.5073, 0.703, 0.998], ["Si", 0.7324, 0.5148, 0.9913], ["Ga", 0.5391, 0.9782, 0.5019], ["O", 0.179, 0.429, 0.7594], ["Ga", 0.6273, 0.2614, 0.5337], ["Ga", 0.0475, 0.9951, 0.8433], ["O", 0.5566, 0.1382, 0.7274], ["Ga", 0.6369, 0.8899, 0.8682], ["O", 0.8298, 0.4789, 0.5138], ["O", 0.5264, 0.1155, 0.5338], ["O", 0.5729, 0.5693, 0.445], ["Ga", 0.6113, 0.7375, 0.4853], ["O", 0.103, 0.735, 0.9613], ["Ga", 0.4824, 0.0825, 0.5877], ["Ga", 0.5644, 0.8382, 0.7897], ["O", 0.1222, 0.6722, 0.7362], ["Ga", 0.234, 0.0432, 0.9151], ["O", 0.757, 0.6219, 0.6822], ["O", 0.3701, 0.2166, 0.5917], ["O", 0.2589, 0.542, 0.6835], ["O", 0.1247, 0.8969, 0.5894], ["N", 0.9861, 0.4106, 0.6946], ["O", 0.6169, 0.8754, 0.6803], ["O", 0.7453, 0.386, 0.8462], ["O", 0.9295, 0.7589, 0.5364], ["Ga", 0.551, 0.8251, 0.6309], ["O", 0.4431, 0.4027, 0.7265], ["Ga", 0.612, 0.7079, 0.7018], ["O", 0.8693, 0.8819, 0.6515], ["O", 0.5719, 0.708, 0.5887], ["Ga", 0.1219, 0.7909, 0.6943], ["O", 0.8162, 0.6113, 0.5952], ["Ga", 0.7742, 0.0332, 0.6193], ["O", 0.6365, 0.1467, 0.4219], ["Ga", 0.744, 0.3491, 0.7893], ["O", 0.2481, 0.2671, 0.6785], ["O", 0.0851, 0.0821, 0.891], ["Ga", 0.0945, 0.5445, 0.6954], ["Ga", 0.0758, 0.8705, 0.5391], ["O", 0.1839, 0.7362, 0.5166], ["Ga", 0.4308, 0.1902, 0.9021], ["Ga", 0.5789, 0.3051, 0.7139], ["Ga", 0.0415, 0.3376, 0.7435], ["O", 0.7675, 0.0942, 0.6708], ["O", 0.2663, 0.7775, 0.8194], ["Ga", 0.2541, 0.6808, 0.944], ["O", 0.3444, 0.5534, 0.8044], ["Ga", 0.663, 0.0209, 0.7059], ["Ga", 0.656, 0.5666, 0.5739], ["O", 0.4247, 0.7266, 0.9547], ["Ga", 0.5202, 0.1381, 0.784], ["Ga", 0.6495, 0.3058, 0.6233], ["Ga", 0.865, 0.712, 0.6449], ["O", 0.2347, 0.054, 0.6501], ["Ga", 0.1332, 0.1247, 0.4848], ["N", 0.4279, 0.9194, 0.6009], ["O", 0.1251, 0.1853, 0.7485], ["O", 0.752, 0.0003, 0.9573], ["Ga", 0.3855, 0.6656, 0.8473], ["O", 0.631, 0.1433, 0.6064], ["O", 0.7253, 0.3736, 0.7312], ["O", 0.0838, 0.579, 0.8246], ["O", 0.4913, 0.8073, 0.841], ["O", 0.9014, 0.8562, 0.9886], ["N", 0.6143, 0.6077, 0.9749], ["O", 0.7434, 0.7293, 0.4507], ["Ga", 0.9132, 0.5931, 0.5471], ["Ga", 0.8758, 0.344, 0.9236], ["Ga", 0.6651, 0.1149, 0.9344], ["O", 0.4759, 0.003, 0.4525], ["Ga", 0.0235, 0.4161, 0.8301], ["Ga", 0.214, 0.1872, 0.7964], ["N", 0.5196, 0.1849, 0.9509], ["O", 0.9959, 0.3763, 0.8842], ["O", 0.3629, 0.4634, 0.6245], ["O", 0.1298, 0.1122, 0.9894], ["Ga", 0.7939, 0.0321, 0.7928], ["O", 0.8016, 0.3567, 0.6436], ["O", 0.9038, 0.9025, 0.4234], ["O", 0.0675, 0.5198, 0.555], ["O", 0.1303, 0.6304, 0.4197], ["Ga", 0.9088, 0.3495, 0.4861], ["O", 0.2664, 0.221, 0.9151], ["Ga", 0.1323, 0.7233, 0.8528], ["O", 0.186, 0.9742, 0.5056], ["O", 0.075, 0.9458, 0.7088], ["Ga", 0.6678, 0.4743, 0.4812], ["O", 0.3653, 0.0267, 0.8787], ["O", 0.5785, 0.7191, 0.7538], ["Ga", 0.4141, 0.3881, 0.5787], ["Ga", 0.1898, 0.5867, 0.7795], ["Ga", 0.9533, 0.2653, 0.6404], ["O", 0.5339, 0.3249, 0.6623], ["O", 0.2718, 0.9527, 0.9585], ["O", 0.5441, 0.3509, 0.4937], ["O", 0.5084, 0.5704, 0.8775], ["N", 0.6857, 0.1758, 0.8009], ["N", 0.4532, 0.8195, 0.5083], ["Ga", 0.3358, 0.6343, 0.6426], ["O", 0.0213, 0.6754, 0.6649], ["N", 0.2938, 0.4237, 0.5353], ["Ga", 0.5823, 0.4391, 0.8519], ["Ga", 0.2895, 0.8422, 0.4878], ["N", 0.0367, 0.2455, 0.516], ["Ga", 0.4053, 0.4111, 0.7801], ["O", 0.7961, 0.4611, 0.951], ["Ga", 0.9133, 0.9974, 0.6921], ["O", 0.5258, 0.282, 0.8676], ["Ga", 0.1168, 0.2533, 0.89], ["O", 0.6721, 0.7784, 0.9046], ["O", 0.1021, 0.2889, 0.6042], ["O", 0.997, 0.2699, 0.9536], ["Ga", 0.4372, 0.7783, 0.5624], ["Ga", 0.8072, 0.8811, 0.5415], ["O", 0.5689, 0.425, 0.7968], ["Ga", 0.3686, 0.3639, 0.484], ["O", 0.4581, 0.9793, 0.7888], ["O", 0.8891, 0.1506, 0.6006], ["O", 0.7697, 0.3471, 0.4484], ["O", 0.6857, 0.8916, 0.5036], ["O", 0.3174, 0.6734, 0.5849], ["O", 0.0075, 0.4451, 0.4529], ["O", 0.7993, 0.9823, 0.7385], ["O", 0.2647, 0.2332, 0.4626], ["O", 0.6274, 0.0531, 0.8817], ["O", 0.2386, 0.5213, 0.9587], ["Ga", 0.5734, 0.6603, 0.9224], ["Ga", 0.8178, 0.4554, 0.6911], ["O", 0.1492, 0.2937, 0.8344], ["O", 0.1997, 0.028, 0.8148], ["Ga", 0.3402, 0.9354, 0.8298], ["O", 0.7163, 0.9117, 0.5873], ["O", 0.3724, 0.4346, 0.4347], ["O", 0.2568, 0.7871, 0.6602], ["O", 0.293, 0.8121, 0.4357], ["O", 0.2598, 0.6788, 0.8883], ["O", 0.9373, 0.9894, 0.5317], ["O", 0.6326, 0.6033, 0.5192], ["O", 0.4928, 0.6842, 0.6621], ["O", 0.9304, 0.0786, 0.8177], ["O", 0.7858, 0.2265, 0.5201], ["Ga", 0.2383, 0.2093, 0.6267], ["Ga", 0.6883, 0.2086, 0.858], ["Ga", 0.2558, 0.9091, 0.6208], ["O", 0.379, 0.2381, 0.7899], ["Ga", 0.3567, 0.3974, 0.6778], ["Ga", 0.2215, 0.5959, 0.5452], ["O", 0.3809, 0.3576, 0.9885], ["O", 0.7726, 0.2214, 0.9067], ["O", 0.926, 0.3708, 0.7861], ["O", 0.7036, 0.8995, 0.8154], ["Ga", 0.1273, 0.3541, 0.5511], ["N", 0.5947, 0.3934, 0.5761], ["Ga", 0.1542, 0.1101, 0.698], ["N", 0.0993, 0.1028, 0.4293], ["O", 0.9992, 0.1477, 0.6775], ["O", 0.0231, 0.8396, 0.859], ["Ga", 0.9167, 0.1514, 0.5463]]}, "structure_after_r2scan": {"lattice_angstrom": [[10.88, 0.0, 0.0], [0.0, 10.88, 0.0], [0.0, 0.0, 33.361]], "sites_fractional": [["Si", 0.9938, 0.007, 0.4024], ["Si", 0.2096, 0.2105, 0.4137], ["Si", 0.0315, 0.5175, 0.4113], ["Si", 0.2209, 0.7361, 0.4022], ["Si", 0.5305, 0.0398, 0.4096], ["Si", 0.7253, 0.256, 0.4065], ["Si", 0.4794, 0.5034, 0.4082], ["Si", 0.7872, 0.8013, 0.413], ["Si", 0.131, 0.3725, 0.37], ["Si", 0.3689, 0.1252, 0.3709], ["Si", 0.1158, 0.8777, 0.3626], ["Si", 0.3733, 0.6341, 0.365], ["Si", 0.6081, 0.3824, 0.3656], ["Si", 0.8695, 0.1421, 0.3663], ["Si", 0.6334, 0.8879, 0.3699], ["Si", 0.8757, 0.6308, 0.3738], ["Si", 0.004, 0.2561, 0.3266], ["Si", 0.2521, 0.0002, 0.3265], ["Si", 0.9933, 0.7446, 0.326], ["Si", 0.2528, 0.498, 0.3268], ["Si", 0.4927, 0.2475, 0.3266], ["Si", 0.7525, 0.0067, 0.3262], ["Si", 0.5068, 0.7579, 0.3277], ["Si", 0.7499, 0.5053, 0.3292], ["Si", 0.125, 0.125, 0.2854], ["Si", 0.375, 0.375, 0.2854], ["Si", 0.125, 0.625, 0.2854], ["Si", 0.375, 0.875, 0.2854], ["Si", 0.625, 0.125, 0.2854], ["Si", 0.875, 0.375, 0.2854], ["Si", 0.625, 0.625, 0.2854], ["Si", 0.875, 0.875, 0.2854], ["Si", 0.0, 0.0, 0.2446], ["Si", 0.25, 0.25, 0.2446], ["Si", 0.0, 0.5, 0.2446], ["Si", 0.25, 0.75, 0.2446], ["Si", 0.5, 0.0, 0.2446], ["Si", 0.75, 0.25, 0.2446], ["Si", 0.5, 0.5, 0.2446], ["Si", 0.75, 0.75, 0.2446], ["Si", 0.125, 0.375, 0.2038], ["Si", 0.375, 0.125, 0.2038], ["Si", 0.125, 0.875, 0.2038], ["Si", 0.375, 0.625, 0.2038], ["Si", 0.625, 0.375, 0.2038], ["Si", 0.875, 0.125, 0.2038], ["Si", 0.625, 0.875, 0.2038], ["Si", 0.875, 0.625, 0.2038], ["Si", 0.0, 0.25, 0.1631], ["Si", 0.25, 0.0, 0.1631], ["Si", 0.0, 0.75, 0.1631], ["Si", 0.25, 0.5, 0.1631], ["Si", 0.5, 0.25, 0.1631], ["Si", 0.75, 0.0, 0.1631], ["Si", 0.5, 0.75, 0.1631], ["Si", 0.75, 0.5, 0.1631], ["Si", 0.125, 0.125, 0.1223], ["Si", 0.375, 0.375, 0.1223], ["Si", 0.125, 0.625, 0.1223], ["Si", 0.375, 0.875, 0.1223], ["Si", 0.625, 0.125, 0.1223], ["Si", 0.875, 0.375, 0.1223], ["Si", 0.625, 0.625, 0.1223], ["Si", 0.875, 0.875, 0.1223], ["Si", 0.0008, 0.0011, 0.083], ["Si", 0.2515, 0.247, 0.0819], ["Si", 0.999, 0.4985, 0.0797], ["Si", 0.2537, 0.7463, 0.083], ["Si", 0.5045, 0.9948, 0.0802], ["Si", 0.7513, 0.2486, 0.0796], ["Si", 0.5078, 0.4913, 0.0817], ["Si", 0.7524, 0.7452, 0.0797], ["Si", 0.1248, 0.3691, 0.0403], ["Si", 0.3765, 0.1205, 0.0411], ["Si", 0.1281, 0.873, 0.0451], ["Si", 0.3721, 0.6114, 0.0445], ["Si", 0.6287, 0.3703, 0.036], ["Si", 0.8761, 0.1189, 0.0396], ["Si", 0.6223, 0.8644, 0.0371], ["Si", 0.8781, 0.6216, 0.036], ["Si", 0.0237, 0.224, 0.9996], ["Si", 0.2274, 0.0134, 0.0036], ["Si", 0.0042, 0.7674, 0.0006], ["Si", 0.2747, 0.4689, 0.0017], ["Si", 0.4773, 0.258, 0.998], ["Si", 0.7855, 0.96, 0.0009], ["Si", 0.5025, 0.7119, 0.0009], ["Si", 0.7261, 0.5229, 0.9942], ["Ga", 0.5241, 0.987, 0.5046], ["O", 0.1791, 0.4615, 0.7653], ["Ga", 0.6122, 0.2723, 0.5339], ["Ga", 0.0308, 0.0142, 0.8473], ["O", 0.5425, 0.1619, 0.7304], ["Ga", 0.6226, 0.9042, 0.8703], ["O", 0.8171, 0.4878, 0.5063], ["O", 0.5133, 0.1257, 0.5359], ["O", 0.583, 0.5635, 0.4376], ["Ga", 0.5948, 0.752, 0.4898], ["O", 0.0927, 0.7415, 0.9623], ["Ga", 0.4702, 0.0956, 0.5899], ["Ga", 0.5439, 0.8616, 0.7918], ["O", 0.1316, 0.7067, 0.7417], ["Ga", 0.2197, 0.0591, 0.9188], ["O", 0.7454, 0.6503, 0.688], ["O", 0.3555, 0.2277, 0.5934], ["O", 0.2478, 0.5643, 0.6837], ["O", 0.1233, 0.9158, 0.5896], ["N", 0.9778, 0.4543, 0.7033], ["O", 0.6081, 0.8987, 0.6813], ["O", 0.7249, 0.406, 0.8479], ["O", 0.917, 0.7629, 0.5413], ["Ga", 0.5595, 0.8397, 0.6274], ["O", 0.426, 0.4217, 0.7276], ["Ga", 0.5898, 0.7349, 0.7033], ["O", 0.8698, 0.9259, 0.6587], ["O", 0.554, 0.7161, 0.5855], ["Ga", 0.125, 0.8297, 0.7015], ["O", 0.7884, 0.591, 0.5875], ["Ga", 0.7622, 0.0505, 0.6257], ["O", 0.635, 0.1438, 0.4209], ["Ga", 0.7312, 0.367, 0.7919], ["O", 0.2364, 0.2882, 0.6788], ["O", 0.0722, 0.0999, 0.8943], ["Ga", 0.0893, 0.5822, 0.7017], ["Ga", 0.0608, 0.8778, 0.5416], ["O", 0.1675, 0.7438, 0.5178], ["Ga", 0.4173, 0.2051, 0.9056], ["Ga", 0.5665, 0.3291, 0.7166], ["Ga", 0.0355, 0.3733, 0.7492], ["O", 0.7534, 0.1261, 0.6755], ["O", 0.2473, 0.7954, 0.823], ["Ga", 0.2485, 0.6936, 0.9481], ["O", 0.3382, 0.5767, 0.8093], ["Ga", 0.6486, 0.044, 0.7087], ["Ga", 0.6319, 0.5697, 0.5702], ["O", 0.4196, 0.7376, 0.9578], ["Ga", 0.5032, 0.1627, 0.7867], ["Ga", 0.6398, 0.3213, 0.625], ["Ga", 0.8565, 0.7597, 0.6629], ["O", 0.2176, 0.0735, 0.6522], ["Ga", 0.1207, 0.1319, 0.4843], ["N", 0.4199, 0.9325, 0.6027], ["O", 0.1145, 0.219, 0.7518], ["O", 0.7461, 0.0111, 0.958], ["Ga", 0.3751, 0.685, 0.8521], ["O", 0.6177, 0.1536, 0.6106], ["O", 0.714, 0.3956, 0.7343], ["O", 0.0739, 0.6, 0.83], ["O", 0.474, 0.8284, 0.8436], ["O", 0.8942, 0.8633, 0.989], ["N", 0.6097, 0.6183, 0.9778], ["O", 0.721, 0.7562, 0.4535], ["Ga", 0.8932, 0.5928, 0.5452], ["Ga", 0.865, 0.355, 0.9269], ["Ga", 0.6553, 0.1243, 0.9359], ["O", 0.4781, 0.0027, 0.4531], ["Ga", 0.0138, 0.4375, 0.8354], ["Ga", 0.1972, 0.2061, 0.8007], ["N", 0.5105, 0.1927, 0.9528], ["O", 0.9828, 0.3953, 0.8884], ["O", 0.3522, 0.4796, 0.625], ["O", 0.1255, 0.1172, 0.9892], ["Ga", 0.7761, 0.0526, 0.7967], ["O", 0.7937, 0.3753, 0.6467], ["O", 0.8964, 0.9065, 0.4242], ["O", 0.0513, 0.5243, 0.5529], ["O", 0.1281, 0.6309, 0.4206], ["Ga", 0.9001, 0.3531, 0.4834], ["O", 0.2537, 0.2359, 0.9195], ["Ga", 0.1186, 0.7429, 0.8595], ["O", 0.1651, 0.9794, 0.5053], ["O", 0.0705, 0.9836, 0.7152], ["Ga", 0.6591, 0.4794, 0.4782], ["O", 0.3482, 0.0448, 0.8808], ["O", 0.5471, 0.7466, 0.7546], ["Ga", 0.3982, 0.3969, 0.5797], ["Ga", 0.1864, 0.6232, 0.7866], ["Ga", 0.9379, 0.2794, 0.6382], ["O", 0.5273, 0.3482, 0.6644], ["O", 0.2649, 0.9586, 0.9593], ["O", 0.5347, 0.3562, 0.4922], ["O", 0.4969, 0.5866, 0.8804], ["N", 0.6701, 0.1952, 0.8037], ["N", 0.4332, 0.8324, 0.5101], ["Ga", 0.3259, 0.656, 0.6437], ["O", 0.0143, 0.7186, 0.6749], ["N", 0.2809, 0.4318, 0.5354], ["Ga", 0.5599, 0.4544, 0.8524], ["Ga", 0.2715, 0.8491, 0.4883], ["N", 0.0216, 0.2484, 0.516], ["Ga", 0.3777, 0.4319, 0.7807], ["O", 0.7875, 0.4739, 0.9529], ["Ga", 0.905, 0.0397, 0.6996], ["O", 0.5095, 0.2977, 0.8703], ["Ga", 0.1027, 0.2712, 0.8957], ["O", 0.66, 0.7897, 0.9052], ["O", 0.0867, 0.3032, 0.6041], ["O", 0.9905, 0.2767, 0.9547], ["Ga", 0.4153, 0.7928, 0.5643], ["Ga", 0.7931, 0.8791, 0.5502], ["O", 0.5453, 0.4369, 0.7977], ["Ga", 0.3589, 0.3726, 0.4836], ["O", 0.4399, 0.0032, 0.7918], ["O", 0.8728, 0.1628, 0.602], ["O", 0.7679, 0.3389, 0.446], ["O", 0.6656, 0.8947, 0.5153], ["O", 0.2951, 0.6874, 0.5868], ["O", 0.0089, 0.4433, 0.4525], ["O", 0.7872, 0.0097, 0.7421], ["O", 0.2552, 0.239, 0.463], ["O", 0.6151, 0.0673, 0.8832], ["O", 0.2348, 0.5318, 0.9602], ["Ga", 0.5675, 0.6704, 0.9256], ["Ga", 0.8102, 0.4779, 0.6944], ["O", 0.1363, 0.3122, 0.8392], ["O", 0.1807, 0.0456, 0.8172], ["Ga", 0.3226, 0.9556, 0.8325], ["O", 0.7079, 0.9107, 0.599], ["O", 0.3679, 0.4427, 0.4345], ["O", 0.2503, 0.8116, 0.664], ["O", 0.2872, 0.8132, 0.4369], ["O", 0.2512, 0.6994, 0.8924], ["O", 0.917, 0.9924, 0.5389], ["O", 0.6043, 0.603, 0.5156], ["O", 0.4864, 0.7045, 0.6603], ["O", 0.913, 0.0961, 0.8218], ["O", 0.7708, 0.2359, 0.5222], ["Ga", 0.2223, 0.2248, 0.6275], ["Ga", 0.6723, 0.2275, 0.8608], ["Ga", 0.2486, 0.9291, 0.6235], ["O", 0.3599, 0.258, 0.7924], ["Ga", 0.3457, 0.4185, 0.6782], ["Ga", 0.2056, 0.6033, 0.546], ["O", 0.3772, 0.3667, 0.9895], ["O", 0.7601, 0.2361, 0.9087], ["O", 0.9165, 0.3932, 0.7914], ["O", 0.6865, 0.9165, 0.8169], ["Ga", 0.1132, 0.3615, 0.5495], ["N", 0.5764, 0.3965, 0.5762], ["Ga", 0.1455, 0.1439, 0.7011], ["N", 0.0922, 0.107, 0.4287], ["O", 0.9889, 0.1832, 0.6807], ["O", 0.0093, 0.8595, 0.8642], ["Ga", 0.8998, 0.1579, 0.5469]]}, "definitions": "The barrier for holes is the channel's valence edge less the insulator's, and that for electrons is the insulator's conduction edge less the channel's. By our own rule, the glass's valence edge passes over one filled level for every 20 anions, which in oxides usually puts it 0.2 to 0.7 eV under the highest, and with nitrogen can put it further. Its conduction edge passes over up to as many empty levels that are spread over fewer than ten atoms.", "notes_on_the_results": {"why_null": "Most of this design's stacks have no gap, so charge can cross their interfaces and pin the line-up. The mean barriers are left null, as are those of each stack with no gap."}, "run_times": ["r²SCAN and HSE06 on the channel's crystal in our DFT code (8 atoms): 26 s on 16 vCPUs (Intel Xeon).", "melt, quench and vibrations of the glass with PET-MAD, 6 runs (124 atoms): 2,705 to 3,780 s each on 4 vCPUs (AMD EPYC).", "r²SCAN relaxation of the glass in our DFT code, 6 runs (124 atoms): 162 to 2,187 s each on 16 vCPUs (AMD EPYC, Intel Xeon).", "levels of the glass in our DFT code, once with HSE06 and twice with dielectric-dependent PBE0, 6 runs (124 atoms): 413 to 1,172 s each on 16 vCPUs (AMD EPYC, Intel Xeon).", "melt and quench of the insulator on the channel with PET-MAD, 10 runs (244 atoms): 578 to 1,293 s each on 16 vCPUs (AMD EPYC, Intel Xeon).", "r²SCAN relaxation of the stack in our DFT code, 10 runs (244 atoms): 137 to 355 s each on 16 vCPUs (AMD EPYC, Intel Xeon)."]}